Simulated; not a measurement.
{"formula": "In3VO6", "space_group": "R-3", "property": "a calculation that gave no result", "of": {"calculation": "small strains"}, "method": {"name": "small strains, for the crystal as relaxed in r²SCAN+U (U = 1 eV on V)", "program": "The DFT code for the ground state"}, "notes": ["The remaining notes are on the crystal's structure and ground state.", "In our tests on oxides, the gap in r²SCAN with a U missed measured ones by 0.5 eV on average, and was about as often too wide as too narrow.", "r²SCAN+U can choose the wrong magnetic order, or give one to a crystal that really has none."], "caution": "The crystal's structure or ground state is in some doubt; see the notes after the results.", "structure": {"cell": {"a": 9.013, "c": 10.575}, "sites": [["In", "18f", 0.0421, 0.2676, 0.2061], ["V", "3a", 0, 0, 0], ["V", "3b", 0, 0, 0.5], ["O", "18f", 0.0246, 0.2061, 0.4023], ["O", "18f", 0.0261, 0.186, 0.8807]], "relaxed_in": "r²SCAN+U (U = 1 eV on V)", "starting_structure": "a calculated one from the Alexandria database"}, "ground_state": {"method": "r²SCAN+U", "program": "dft", "energy_above_hull_meV_per_atom": 31, "magnetic_order": "ferromagnetic", "kind_of_order_is_decided_in_this_method": false}, "notes_on_the_results": {"notes": ["A strained cell's electrons did not reach self-consistency.", "The remaining notes are on the crystal's structure and ground state.", "The magnetic order is undecided, since the lowest states are too close to rank with confidence.", "The gap depends on the order: in r²SCAN+U and on the same k-points, another state, with a net moment of 1.0 μB per formula unit, has a gap that is 0.13 eV wider."]}, "run_times": {"this_calculation": ["r²SCAN+U relaxation in a fixed cell for the elastic constants, with its SCF unconverged, 3 runs (20 atoms, 9×9×9 k-mesh, spin-polarised): from 39 min (4 steps) to 60 min (6 steps) on 16 vCPUs, summing to 2.5 h.", "r²SCAN+U relaxation in a fixed cell for the elastic constants, with its SCF unconverged (20 atoms, 9×9×9 k-mesh, spin-polarised, 6 steps): 8.5 min on one H100 GPU.", "Together these used 41 vCPU-hours and 8.5 min of an H100."]}}